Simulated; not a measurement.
{"what": "The least recoil energy that knocks F off a surface, as in sputtering and in the ion step of plasma atomic layer etching", "surface": "bare Mo(110), then modified (added F: 6 in the cell, or 7.2 per nm²)", "kick": "It's given to the F atom, along the outward normal.", "series": "Other records change the material, its ending, the modifier, its coverage, the kicked atoms or the angle.", "method": "Born–Oppenheimer molecular dynamics in plane-wave PAW DFT, with r²SCAN in VASP, a cutoff of 400 eV and no dipole correction. It has a shifted 2×2 mesh, Gaussian smearing of 0.2 eV, whose free energy it follows, and the PAW files F and Mo.", "search": "The kicked atoms are given one common velocity, and the rest start still, at 0 K. Velocity Verlet moves them on VASP's forces, with no thermostat and a time step that keeps each move under about 0.1 Å. As bonds stretch, the electrons are solved again from spin-polarised starts, and a lower state is taken. A trial near the threshold then goes back to about where that state became the lower. The energy that it still gains is added to the outward motion of the kicked atoms and their ligands. A trial ends once the leading atom has turned back, or has come clear, with whatever it carries, by 2.5 Å more than the covalent radii's sum and at least 4 Å, or by 0.8 Å less once it's over the whole slab and pulled by under 0.2 eV/Å. One that does neither in 1.6 ps or 700 steps, or that nears the slab's next image, counts as not leaving. One that is clear counts as leaving if it has energy to spare. That is its kinetic energy along the normal, less the binding that remains and the numerical drift of the total energy, of which a hot molecule, or one with atoms that weren't kicked, is charged only its rise's share. The binding comes from the slab and the fragment calculated apart, each neutral and as it stands. Kicks are tried until one that takes it off and one that doesn't lie within 6%. That assumes that a stronger kick never does less, which can fail where the atom runs into others or can take them with it. Where that seemed likely, a weaker kick was tried too.", "limits": "This is one site and one direction, and counts only the first flight. What leaves is taken to be neutral, and the electrons stay in their lowest state that was found. Their total spin is free to change, which a real flight may be too quick for, and would then cost more. There are no vibrations, which would spread the threshold, and no spin–orbit coupling, which would lower it for a heavy open-shell atom. It isn't the ion energy at which sputtering begins, since an ion passes on only part of its energy, and that has to be turned outwards.", "check_against_measurements": "Three thresholds in r²SCAN were checked against electron-beam damage. A threshold's largest part is the energy to free an atom, which was checked by 24 elements' cohesive energies, without zero-point or spin–orbit terms. In r²SCAN those are a mean of 0.36 eV (6%) off, and the differences between elements 0.51 eV (25%), of which 94% have the right sign. The three thresholds meet the marks that were set beforehand, but those differences miss theirs, of 20%, so a comparison between elemental solids is rough. Its bonds to other elements weren't checked.", "slab": "Mo₆₀F₆, over 84 Å². The slab was cut from the bulk crystal, with 5 atomic layers. The lowest 2 are held at the bulk's places. The modified layer is the lowest, in r²SCAN+rVV10 in our DFT code, of those that learned potentials proposed after 10,525 trial structures. A plasma leaves a layer that is less ordered, and often thicker. Its lattice is r²SCAN+rVV10's, from our DFT code. Its free atoms were relaxed in r²SCAN in VASP, to a largest force of 0.02 eV/Å.", "threshold_in_r²SCAN": {"eV": 5.57, "between_eV": [5.434, 5.733], "found": "where the spare energy vanishes, by interpolation", "the_F_leaves_just_above_it_as": "F", "ratio_to_the_frozen_removal_energy": 1.03}, "doubts": ["Some of these results are doubtful; see the notes after them."], "the_kicked_atoms": {"about": "In r²SCAN, before the kick. Bonds are judged by distance, up to 1.25 times the covalent radii's sum, but none is counted between a compound's cations, and only one for an H on a non-metal. Bader's charges scatter by about 0.1 e between like atoms.", "kicked_mass_Da": 19.0, "depth_of_the_F_under_the_highest_atom_Å": 0.0, "bonds_to_the_rest_Å": {"F–Mo": [2.11, 2.34, 2.35]}, "Bader_charges_e": {"the_kicked_F": -0.72, "mean_of_the_atoms_that_hold_it": {"Mo": 0.3}}}, "frozen_removal_energy": {"about": "The energy to take the kicked atoms far away with every atom frozen, theirs and the slab's, as single points on the r²SCAN structure. The slab and the free atoms are each neutral, and each the lowest that a few starting spins led to. The other methods start from r²SCAN's electronic states, and only rVV10 has long-range dispersion. Nothing relaxes, so it's more than a desorption energy.", "eV": {"r²SCAN": 5.39, "r²SCAN+rVV10": 5.48, "PBEsol": 5.67, "RPBE": 4.92}, "the_methods": "agree that it costs energy", "spread_eV": 0.75, "spread_%_of_r²SCAN's": 13.9, "moments_in_r²SCAN_μB": {"free F": 1, "the slab that is left": 0.01}}, "trials_in_r²SCAN": [{"kick_eV": 5.434, "outcome": "F comes clear, but would fall back", "after_fs": 62, "steps_calculated": 34, "highest_rise_Å": 2.83, "kinetic_energy_along_the_normal_eV": 0.87, "binding_that_remains_eV": 0.95, "spare_eV": -0.15, "gained_by_changes_of_spin_state_eV": 0.03, "drift_of_the_total_energy_%_of_the_kick": 1.3}, {"kick_eV": 5.733, "outcome": "F leaves", "after_fs": 65, "steps_calculated": 37, "highest_rise_Å": 3.1, "kinetic_energy_along_the_normal_eV": 1.01, "binding_that_remains_eV": 0.88, "spare_eV": 0.17, "gained_by_changes_of_spin_state_eV": 0.03, "drift_of_the_total_energy_%_of_the_kick": -0.8}, {"kick_eV": 7.853, "outcome": "F leaves", "after_fs": 33, "steps_calculated": 27, "highest_rise_Å": 2.41, "kinetic_energy_along_the_normal_eV": 3.38, "binding_that_remains_eV": 1.06, "spare_eV": 2.35, "drift_of_the_total_energy_%_of_the_kick": -0.4}], "the_slowest_flight_that_left": {"about": "In r²SCAN, after the kick of 5.733 eV. The rise, the kinetic energy and the pull are along the normal, for the centre of mass of the kicked atoms with any ligands that hung on them, less any that have broken away. Their moment is that within the PAW spheres, which hold only part of it.", "columns": ["fs", "rise_Å", "kinetic_energy_eV", "the_cell's_potential_energy_eV", "pull_back_eV_per_Å", "moment_μB"], "rows": [[7.24, 0.54, 4.86, 0.87, 2.52, 0.0], [15.45, 1.07, 3.49, 2.22, 2.5, 0.0], [23.52, 1.51, 2.51, 3.17, 1.96, 0.0], [35.19, 2.04, 1.66, 3.98, 1.29, 0.0], [49.2, 2.57, 1.24, 4.38, 0.66, 0.41], [62.34, 3.02, 1.04, 4.52, 0.34, 0.45]], "hardest_pull_eV_per_Å": 2.66, "at_a_rise_of_Å": 0.8, "as_F_comes_clear": {"angle_from_the_normal_deg": 6, "kinetic_energy_of_its_sideways_motion_eV": 0.01, "kinetic_energy_of_the_slab_eV": 0.13, "largest_move_of_an_atom_of_the_slab_Å": 0.14}}, "least_energy_of_a_particle_that_could_give_the_kick": {"about": "By the kinematics of one elastic head-on collision, from the r²SCAN threshold. They hold only for one direct hit from behind the atom, as by an electron that has crossed a thin foil, and aren't thresholds for a plasma's ions.", "an_ion_eV": {"He": 9.69, "Ne": 5.58, "Ar": 6.38, "Kr": 9.25, "Xe": 12.6}, "an_electron_keV": 46.2}, "tests_of_the_method": {"The frozen removal energy in r²SCAN on a shifted 4×4 mesh": {"eV": 5.4, "difference_eV": 0.0, "difference_%": 0.0}}, "structure": {"about": "In Å, with atoms counted from 0.", "cell": [[10.428, 0.0, 0.0], [-3.792, 8.044, 0.0], [0.0, 0.0, 24.3]], "symbols": ["Mo", "Mo", "Mo", "Mo", "Mo", "Mo", "Mo", "Mo", "Mo", "Mo", "Mo", "Mo", "Mo", "Mo", "Mo", "Mo", "Mo", "Mo", "Mo", "Mo", "Mo", "Mo", "Mo", "Mo", "Mo", "Mo", "Mo", "Mo", "Mo", "Mo", "Mo", "Mo", "Mo", "Mo", "Mo", "Mo", "Mo", "Mo", "Mo", "Mo", "Mo", "Mo", "Mo", "Mo", "Mo", "Mo", "Mo", "Mo", "Mo", "Mo", "Mo", "Mo", "Mo", "Mo", "Mo", "Mo", "Mo", "Mo", "Mo", "Mo", "F", "F", "F", "F", "F", "F"], "positions": [[-0.474, 4.692, 2.0], [0.0, 7.373, 2.0], [1.422, 0.67, 2.0], [1.896, 3.352, 2.0], [2.37, 6.033, 2.0], [4.266, 2.011, 2.0], [4.74, 4.692, 2.0], [5.214, 7.373, 2.0], [6.636, 0.67, 2.0], [7.11, 3.352, 2.0], [-2.844, 6.033, 2.0], [-0.948, 2.011, 2.0], [0.948, 5.362, 4.223], [5.214, 0.0, 4.223], [2.844, 1.341, 4.223], [3.318, 4.022, 4.223], [3.792, 6.703, 4.223], [5.688, 2.681, 4.223], [6.162, 5.362, 4.223], [0.0, 0.0, 4.223], [8.058, 1.341, 4.223], [-1.896, 4.022, 4.223], [-1.422, 6.703, 4.223], [0.474, 2.681, 4.223], [2.369, 6.04, 6.449], [6.639, 0.662, 6.441], [4.265, 2.018, 6.449], [4.743, 4.684, 6.441], [5.213, 7.381, 6.449], [7.108, 3.359, 6.449], [-2.84, 6.024, 6.441], [1.421, 0.678, 6.449], [-0.944, 2.002, 6.441], [-0.475, 4.7, 6.449], [0.004, 7.365, 6.441], [1.9, 3.343, 6.441], [3.805, 6.677, 8.68], [8.051, 1.344, 8.682], [5.701, 2.655, 8.68], [6.155, 5.366, 8.681], [0.013, -0.026, 8.68], [-1.883, 3.996, 8.68], [-1.428, 6.707, 8.681], [2.857, 1.315, 8.68], [0.468, 2.685, 8.682], [0.961, 5.337, 8.68], [5.208, 0.004, 8.682], [3.312, 4.026, 8.681], [5.176, 7.457, 10.812], [-0.849, 1.824, 10.892], [7.072, 3.435, 10.812], [-2.744, 5.846, 10.892], [1.385, 0.754, 10.812], [-0.511, 4.776, 10.812], [0.099, 7.187, 10.892], [4.228, 2.095, 10.812], [1.995, 3.165, 10.892], [2.332, 6.117, 10.812], [6.735, 0.484, 10.892], [4.839, 4.506, 10.892], [0.126, 3.418, 12.294], [5.813, 6.099, 12.294], [7.71, 2.078, 12.294], [2.97, 4.759, 12.294], [-1.77, 7.44, 12.294], [4.866, 0.737, 12.294]], "held_atoms": [0, 1, 2, 3, 4, 5, 6, 7, 8, 9, 10, 11, 12, 13, 14, 15, 16, 17, 18, 19, 20, 21, 22, 23], "kicked_atoms": [60], "direction_of_the_kick": [0, 0, 1], "moves_of_over_0.2_Å_by_the_end_of_the_trial_at_5.733_eV": {"F 60": [-0.08, 0.15, 3.1]}}, "notes_on_the_results": {"doubts": ["At 5.434 eV much binding remained where the trajectory stopped, 0.95 eV (18% of the kick). That usually means that the fragment still shares charge with the slab, which r²SCAN exaggerates. Any further loss to the slab is neglected.", "At 5.733 eV much binding remained where the trajectory stopped, 0.88 eV (15% of the kick). That usually means that the fragment still shares charge with the slab, which r²SCAN exaggerates. Any further loss to the slab is neglected."]}, "run_times": ["r²SCAN relaxation in VASP (66 atoms): 931 s on 32 vCPUs (Intel Xeon).", "single point in VASP (r²SCAN), 8 runs (65 to 66 atoms): 245 to 1,165 s each on 32 vCPUs (AMD EPYC, Intel Xeon).", "single points of a free atom or molecule in VASP, in several spin states (r²SCAN) (1 atoms): 45 s on 16 vCPUs (AMD EPYC).", "a leg of a r²SCAN trajectory in VASP, 7 runs (66 atoms): 1,786 to 9,173 s each on 32 vCPUs (AMD EPYC, Intel Xeon).", "single points in VASP (r²SCAN, r²SCAN+rVV10, PBEsol, RPBE), 2 runs (65 to 66 atoms): 302 to 483 s each on 32 vCPUs (AMD EPYC, Intel Xeon).", "single points of a free atom or molecule in VASP, in several spin states (r²SCAN, r²SCAN+rVV10, PBEsol, RPBE) (1 atoms): 59 s on 16 vCPUs (AMD EPYC).", "r²SCAN single point in VASP, with Bader's charges by critic2 (66 atoms): 254 s on 32 vCPUs (AMD EPYC)."]}